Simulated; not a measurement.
{"formula": "CaHPO4", "space_group": "P1", "property": "infrared spectrum", "method": {"name": "r²SCAN, from the harmonic vibrations at Γ and the Born charges", "program": "dft", "known_error": "In our tests of r²SCAN on 200 measured infrared and Raman lines of 41 crystals, half of the frequencies were within 1.6% and nine in ten within 7%, soft ones worst, but no intensity was compared with a measurement."}, "notes": ["By symmetry, the optical modes are 81A, seen in both Raman and infrared spectra.", "Only a few kinds of bond are examined in naming a mode's motion, so it may also stretch others.", "The lines are at their harmonic, transverse frequencies. Stability away from Γ wasn't calculated. Intensities are areas, averaged over directions and for a mole of the formula as it's written. A relative one has the largest as 100. Only the main shares of the kinetic energy are given.", "The remaining notes are on the crystal's structure and ground state.", "The gap in r²SCAN is typically 20 to 30% too narrow, by our tests."], "caution": "Some of these results are doubtful; see the notes after them.", "values": {"infrared_active_lines": 81, "strongest_line_cm-1": 2520, "its_intensity_km_per_mol": 1658, "total_intensity_km_per_mol": 7655, "highest_polar_longitudinal_frequency_cm-1": 2930, "lines": [{"frequency_cm-1": 76, "symmetry": "A", "relative_intensity": 0, "raman_active": true, "kinetic_energy": "Ca 49%, O 36%"}, {"frequency_cm-1": 99, "symmetry": "A", "relative_intensity": 0, "raman_active": true, "kinetic_energy": "O 62%, Ca 23%"}, {"frequency_cm-1": 108, "symmetry": "A", "relative_intensity": 0, "raman_active": true, "kinetic_energy": "O 51%, Ca 35%"}, {"frequency_cm-1": 121, "symmetry": "A", "relative_intensity": 0, "raman_active": true, "kinetic_energy": "O 60%, Ca 24%, P 16%"}, {"frequency_cm-1": 125, "symmetry": "A", "relative_intensity": 0, "raman_active": true, "kinetic_energy": "O 58%, Ca 23%, P 19%"}, {"frequency_cm-1": 133, "symmetry": "A", "relative_intensity": 0, "raman_active": true, "kinetic_energy": "O 50%, Ca 33%, P 16%"}, {"frequency_cm-1": 139, "symmetry": "A", "relative_intensity": 0, "raman_active": true, "kinetic_energy": "O 60%, Ca 22%, P 17%"}, {"frequency_cm-1": 143, "symmetry": "A", "relative_intensity": 0, "raman_active": true, "kinetic_energy": "O 47%, Ca 29%, P 24%", "motion": "shifts HPO₄ groups"}, {"frequency_cm-1": 152, "symmetry": "A", "relative_intensity": 0, "raman_active": true, "kinetic_energy": "O 77%, Ca 18%", "motion": "turns HPO₄ groups"}, {"frequency_cm-1": 155, "symmetry": "A", "relative_intensity": 0, "raman_active": true, "kinetic_energy": "O 75%"}, {"frequency_cm-1": 157, "symmetry": "A", "relative_intensity": 0, "raman_active": true, "kinetic_energy": "O 77%"}, {"frequency_cm-1": 163, "symmetry": "A", "relative_intensity": 0, "raman_active": true, "kinetic_energy": "O 74%, Ca 17%", "motion": "turns HPO₄ groups"}, {"frequency_cm-1": 166, "symmetry": "A", "relative_intensity": 1, "raman_active": true, "kinetic_energy": "O 56%, Ca 33%"}, {"frequency_cm-1": 170, "symmetry": "A", "relative_intensity": 0, "raman_active": true, "kinetic_energy": "O 65%, Ca 29%", "motion": "turns HPO₄ groups"}, {"frequency_cm-1": 179, "symmetry": "A", "relative_intensity": 1, "raman_active": true, "kinetic_energy": "O 66%, Ca 31%", "motion": "turns HPO₄ groups"}, {"frequency_cm-1": 181, "symmetry": "A", "relative_intensity": 0, "raman_active": true, "kinetic_energy": "O 69%, Ca 24%", "motion": "turns HPO₄ groups"}, {"frequency_cm-1": 185, "symmetry": "A", "relative_intensity": 1, "raman_active": true, "kinetic_energy": "O 52%, Ca 37%"}, {"frequency_cm-1": 196, "symmetry": "A", "relative_intensity": 2, "raman_active": true, "kinetic_energy": "O 51%, Ca 43%"}, {"frequency_cm-1": 202, "symmetry": "A", "relative_intensity": 2, "raman_active": true, "kinetic_energy": "Ca 49%, O 44%"}, {"frequency_cm-1": 207, "symmetry": "A", "relative_intensity": 3, "raman_active": true, "kinetic_energy": "O 50%, Ca 43%"}, {"frequency_cm-1": 213, "symmetry": "A", "relative_intensity": 0, "raman_active": true, "kinetic_energy": "O 47%, Ca 45%"}, {"frequency_cm-1": 220, "symmetry": "A", "relative_intensity": 3, "raman_active": true, "kinetic_energy": "Ca 52%, O 40%"}, {"frequency_cm-1": 228, "symmetry": "A", "relative_intensity": 2, "raman_active": true, "kinetic_energy": "O 55%, Ca 33%"}, {"frequency_cm-1": 232, "symmetry": "A", "relative_intensity": 6, "raman_active": true, "kinetic_energy": "O 51%, Ca 39%"}, {"frequency_cm-1": 239, "symmetry": "A", "relative_intensity": 0, "raman_active": true, "kinetic_energy": "O 50%, Ca 39%"}, {"frequency_cm-1": 252, "symmetry": "A", "relative_intensity": 6, "raman_active": true, "kinetic_energy": "O 50%, Ca 41%"}, {"frequency_cm-1": 259, "symmetry": "A", "relative_intensity": 5, "raman_active": true, "kinetic_energy": "Ca 52%, O 39%"}, {"frequency_cm-1": 262, "symmetry": "A", "relative_intensity": 5, "raman_active": true, "kinetic_energy": "Ca 54%, O 38%"}, {"frequency_cm-1": 267, "symmetry": "A", "relative_intensity": 3, "raman_active": true, "kinetic_energy": "O 52%, Ca 40%"}, {"frequency_cm-1": 274, "symmetry": "A", "relative_intensity": 1, "raman_active": true, "kinetic_energy": "O 57%, Ca 33%"}, {"frequency_cm-1": 282, "symmetry": "A", "relative_intensity": 0, "raman_active": true, "kinetic_energy": "O 61%, Ca 31%"}, {"frequency_cm-1": 306, "symmetry": "A", "relative_intensity": 3, "raman_active": true, "kinetic_energy": "O 54%, Ca 40%"}, {"frequency_cm-1": 308, "symmetry": "A", "relative_intensity": 1, "raman_active": true, "kinetic_energy": "O 78%, P 16%"}, {"frequency_cm-1": 384, "symmetry": "A", "relative_intensity": 0, "raman_active": true, "kinetic_energy": "O 97%", "motion": "bends HPO₄ groups"}, {"frequency_cm-1": 395, "symmetry": "A", "relative_intensity": 1, "raman_active": true, "kinetic_energy": "O 96%", "motion": "bends HPO₄ groups"}, {"frequency_cm-1": 406, "symmetry": "A", "relative_intensity": 2, "raman_active": true, "kinetic_energy": "O 95%", "motion": "bends HPO₄ groups"}, {"frequency_cm-1": 412, "symmetry": "A", "relative_intensity": 0, "raman_active": true, "kinetic_energy": "O 97%", "motion": "bends HPO₄ groups"}, {"frequency_cm-1": 424, "symmetry": "A", "relative_intensity": 0, "raman_active": true, "kinetic_energy": "O 94%", "motion": "bends HPO₄ groups"}, {"frequency_cm-1": 428, "symmetry": "A", "relative_intensity": 0, "raman_active": true, "kinetic_energy": "O 96%", "motion": "bends HPO₄ groups"}, {"frequency_cm-1": 431, "symmetry": "A", "relative_intensity": 0, "raman_active": true, "kinetic_energy": "O 96%", "motion": "bends HPO₄ groups"}, {"frequency_cm-1": 471, "symmetry": "A", "relative_intensity": 3, "raman_active": true, "kinetic_energy": "O 95%", "motion": "bends HPO₄ groups"}, {"frequency_cm-1": 506, "symmetry": "A", "relative_intensity": 10, "raman_active": true, "kinetic_energy": "O 71%, P 25%", "motion": "bends HPO₄ groups"}, {"frequency_cm-1": 526, "symmetry": "A", "relative_intensity": 3, "raman_active": true, "kinetic_energy": "O 71%, P 26%", "motion": "bends HPO₄ groups"}, {"frequency_cm-1": 531, "symmetry": "A", "relative_intensity": 2, "raman_active": true, "kinetic_energy": "O 71%, P 25%", "motion": "bends HPO₄ groups"}, {"frequency_cm-1": 542, "symmetry": "A", "relative_intensity": 5, "raman_active": true, "kinetic_energy": "O 73%, P 24%", "motion": "bends HPO₄ groups"}, {"frequency_cm-1": 551, "symmetry": "A", "relative_intensity": 2, "raman_active": true, "kinetic_energy": "O 75%, P 22%", "motion": "bends HPO₄ groups"}, {"frequency_cm-1": 554, "symmetry": "A", "relative_intensity": 0, "raman_active": true, "kinetic_energy": "O 76%, P 23%", "motion": "bends HPO₄ groups"}, {"frequency_cm-1": 557, "symmetry": "A", "relative_intensity": 1, "raman_active": true, "kinetic_energy": "O 75%, P 21%", "motion": "bends HPO₄ groups"}, {"frequency_cm-1": 565, "symmetry": "A", "relative_intensity": 3, "raman_active": true, "kinetic_energy": "O 72%, P 26%", "motion": "bends HPO₄ groups"}, {"frequency_cm-1": 570, "symmetry": "A", "relative_intensity": 3, "raman_active": true, "kinetic_energy": "O 76%, P 22%", "motion": "bends HPO₄ groups"}, {"frequency_cm-1": 578, "symmetry": "A", "relative_intensity": 0, "raman_active": true, "kinetic_energy": "O 75%, P 22%", "motion": "bends HPO₄ groups"}, {"frequency_cm-1": 580, "symmetry": "A", "relative_intensity": 0, "raman_active": true, "kinetic_energy": "O 77%, P 19%", "motion": "bends HPO₄ groups"}, {"frequency_cm-1": 594, "symmetry": "A", "relative_intensity": 0, "raman_active": true, "kinetic_energy": "O 82%", "motion": "bends HPO₄ groups"}, {"frequency_cm-1": 859, "symmetry": "A", "relative_intensity": 3, "raman_active": true, "kinetic_energy": "O 70%, P 23%", "motion": "stretches P–O"}, {"frequency_cm-1": 872, "symmetry": "A", "relative_intensity": 6, "raman_active": true, "kinetic_energy": "O 68%, P 23%", "motion": "stretches P–O"}, {"frequency_cm-1": 884, "symmetry": "A", "relative_intensity": 0, "raman_active": true, "kinetic_energy": "O 71%, P 23%", "motion": "stretches P–O"}, {"frequency_cm-1": 897, "symmetry": "A", "relative_intensity": 7, "raman_active": true, "kinetic_energy": "O 63%, H 23%", "motion": "stretches P–O"}, {"frequency_cm-1": 903, "symmetry": "A", "relative_intensity": 6, "raman_active": true, "kinetic_energy": "H 74%, O 22%", "motion": "bends HPO₄ groups"}, {"frequency_cm-1": 915, "symmetry": "A", "relative_intensity": 6, "raman_active": true, "kinetic_energy": "H 63%, O 26%", "motion": "bends HPO₄ groups"}, {"frequency_cm-1": 926, "symmetry": "A", "relative_intensity": 5, "raman_active": true, "kinetic_energy": "H 68%, O 28%", "motion": "bends HPO₄ groups"}, {"frequency_cm-1": 938, "symmetry": "A", "relative_intensity": 1, "raman_active": true, "kinetic_energy": "H 86%", "motion": "bends HPO₄ groups"}, {"frequency_cm-1": 946, "symmetry": "A", "relative_intensity": 6, "raman_active": true, "kinetic_energy": "H 72%, O 26%", "motion": "bends HPO₄ groups"}, {"frequency_cm-1": 988, "symmetry": "A", "relative_intensity": 11, "raman_active": true, "kinetic_energy": "O 75%, P 20%", "motion": "stretches P–O"}, {"frequency_cm-1": 993, "symmetry": "A", "relative_intensity": 0, "raman_active": true, "kinetic_energy": "O 77%, P 21%", "motion": "stretches P–O"}, {"frequency_cm-1": 1008, "symmetry": "A", "relative_intensity": 14, "raman_active": true, "kinetic_energy": "O 68%, P 24%", "motion": "stretches P–O"}, {"frequency_cm-1": 1016, "symmetry": "A", "relative_intensity": 2, "raman_active": true, "kinetic_energy": "O 64%, P 28%", "motion": "stretches P–O"}, {"frequency_cm-1": 1062, "symmetry": "A", "relative_intensity": 23, "raman_active": true, "kinetic_energy": "O 60%, P 38%", "motion": "stretches P–O antisymmetrically"}, {"frequency_cm-1": 1073, "symmetry": "A", "relative_intensity": 9, "raman_active": true, "kinetic_energy": "O 59%, P 39%", "motion": "stretches P–O antisymmetrically"}, {"frequency_cm-1": 1096, "symmetry": "A", "relative_intensity": 3, "raman_active": true, "kinetic_energy": "O 58%, P 40%", "motion": "stretches P–O antisymmetrically"}, {"frequency_cm-1": 1105, "symmetry": "A", "relative_intensity": 19, "raman_active": true, "kinetic_energy": "O 54%, P 37%", "motion": "stretches P–O antisymmetrically"}, {"frequency_cm-1": 1133, "symmetry": "A", "relative_intensity": 6, "raman_active": true, "kinetic_energy": "O 53%, P 39%", "motion": "stretches P–O antisymmetrically"}, {"frequency_cm-1": 1136, "symmetry": "A", "relative_intensity": 3, "raman_active": true, "kinetic_energy": "O 56%, P 42%", "motion": "stretches P–O antisymmetrically"}, {"frequency_cm-1": 1144, "symmetry": "A", "relative_intensity": 5, "raman_active": true, "kinetic_energy": "O 54%, P 37%", "motion": "stretches P–O antisymmetrically"}, {"frequency_cm-1": 1179, "symmetry": "A", "relative_intensity": 17, "raman_active": true, "kinetic_energy": "O 42%, P 35%, H 23%", "motion": "stretches P–O antisymmetrically"}, {"frequency_cm-1": 1349, "symmetry": "A", "relative_intensity": 2, "raman_active": true, "kinetic_energy": "H 93%", "motion": "bends HPO₄ groups"}, {"frequency_cm-1": 1376, "symmetry": "A", "relative_intensity": 4, "raman_active": true, "kinetic_energy": "H 93%", "motion": "bends HPO₄ groups"}, {"frequency_cm-1": 1424, "symmetry": "A", "relative_intensity": 5, "raman_active": true, "kinetic_energy": "H 92%", "motion": "bends HPO₄ groups"}, {"frequency_cm-1": 2520, "symmetry": "A", "relative_intensity": 100, "raman_active": true, "kinetic_energy": "H 92%", "motion": "stretches O–H"}, {"frequency_cm-1": 2571, "symmetry": "A", "relative_intensity": 27, "raman_active": true, "kinetic_energy": "H 92%", "motion": "stretches O–H"}, {"frequency_cm-1": 2701, "symmetry": "A", "relative_intensity": 44, "raman_active": true, "kinetic_energy": "H 93%", "motion": "stretches O–H"}, {"frequency_cm-1": 2899, "symmetry": "A", "relative_intensity": 34, "raman_active": true, "kinetic_energy": "H 93%", "motion": "stretches O–H"}]}, "structure": {"cell": {"a": 6.63, "b": 6.913, "c": 7.003, "alpha": 75.92, "beta": 83.64, "gamma": 88.43}, "sites": [["Ca", "1a", 0, 0, 0], ["Ca", "1a", 0.1229, 0.4108, 0.5453], ["Ca", "1a", 0.395, 0.8995, 0.6055], ["Ca", "1a", 0.7236, 0.5485, 0.939], ["H", "1a", 0.3056, 0.2559, 0.218], ["H", "1a", 0.5622, 0.7005, 0.2961], ["H", "1a", 0.6759, 0.2366, 0.8138], ["H", "1a", 0.8261, 0.1736, 0.3173], ["P", "1a", 0.1833, 0.5012, 0.986], ["P", "1a", 0.5034, 0.9983, 0.0608], ["P", "1a", 0.6124, 0.4059, 0.4768], ["P", "1a", 0.9389, 0.9171, 0.5476], ["O", "1a", 0.0389, 0.6697, 0.0111], ["O", "1a", 0.0494, 0.0586, 0.6408], ["O", "1a", 0.0682, 0.3559, 0.9012], ["O", "1a", 0.0823, 0.7486, 0.5205], ["O", "1a", 0.2293, 0.3877, 0.2053], ["O", "1a", 0.3497, 0.9857, 0.9214], ["O", "1a", 0.3826, 0.5702, 0.8622], ["O", "1a", 0.4075, 0.0442, 0.252], ["O", "1a", 0.444, 0.2551, 0.5583], ["O", "1a", 0.5018, 0.6173, 0.4319], ["O", "1a", 0.6444, 0.816, 0.1], ["O", "1a", 0.6621, 0.177, 0.9615], ["O", "1a", 0.7299, 0.3813, 0.2838], ["O", "1a", 0.7374, 0.8486, 0.6676], ["O", "1a", 0.7601, 0.4045, 0.6313], ["O", "1a", 0.8982, 0.0382, 0.3293]], "relaxed_in": "r²SCAN", "starting_structure": "a calculated one from the Materials Project"}, "ground_state": {"method": "r²SCAN", "program": "dft", "energy_above_hull_meV_per_atom": 0, "magnetic_order": "none"}, "notes_on_the_results": {"notes": ["The Born charges, as means over directions and each element's atoms, are 2.50 for Ca, 0.86 for H, 3.36 for P and −1.68 for O. A line's dipole needn't follow from the mean Born charges, since their principal values run from 0.25 to 2.07 for H and from −2.64 to −0.92 for O.", "A proton lies in a short hydrogen bond, which harmonic vibrations describe poorly.", "The remaining notes are on the crystal's structure and ground state.", "Learned potentials relaxed some other structures of this formula and put them higher, and DFT didn't calculate them, so one may still be lower."]}, "run_times": {"this_property": ["r²SCAN DFPT Γ-point phonons, permittivity and Born charges with their ground state (28 atoms, 36 k-points, further k-points of its own for the field's response): 2.9 min on 16 vCPUs (Intel Xeon)."]}}